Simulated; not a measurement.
{"formula": "Ca2CoHfO6", "space_group": "P2_1/c", "property": "band gap", "method": {"name": "HSE06, without phonons or spin–orbit coupling, but for the values that name the coupling", "program": "dft", "known_error": "In our tests on 44 magnetic insulators of 3d metals, HSE06 missed the measured gap, mostly an edge of absorption, by 0.7 eV on average, and was usually too wide."}, "notes": ["Whether the gap is direct is judged in the zone of the magnetic cell, which is twice as large as the crystal's primitive cell and folds its bands.", "Excitations within a partly filled d shell can absorb light far below this gap.", "That is with the moments along c, and is only an estimate, since a magnet's band edges may be other states in the two methods.", "The remaining notes are on the crystal's structure and ground state.", "r²SCAN+U can choose the wrong magnetic order, or give one to a crystal that really has none."], "structure": {"cell": {"a": 5.396, "b": 5.47, "c": 9.329, "beta": 124.77}, "sites": [["Ca", "4e", 0.2388, 0.0429, 0.7484], ["Co", "2a", 0, 0, 0], ["Hf", "2d", 0.5, 0, 0.5], ["O", "4e", 0.1539, 0.2195, 0.4585], ["O", "4e", 0.2375, 0.6994, 0.4587], ["O", "4e", 0.3182, 0.0202, 0.2385]], "relaxed_in": "r²SCAN+U (U = 2.3 eV on Co)", "starting_structure": "a guess, made by putting other elements into a known structure and scaling its cell"}, "values": {"band_gap_eV": 2.81, "gap_type": "direct", "least_direct_gap_eV": 2.81, "band_gap_with_spin_orbit_eV": 2.79, "sizes_of_the_largest_moments_within_atomic_spheres_μB": {"Co": 0.99}}, "ground_state": {"method": "r²SCAN+U", "program": "dft", "energy_above_hull_meV_per_atom": 68, "band_gap_eV": 1.69, "band_gap_with_spin_orbit_eV": 1.67, "magnetic_order": "antiferromagnetic"}, "notes_on_the_results": {"notes": ["The gap with spin–orbit coupling is HSE06's, less the 0.02 eV that the coupling takes from the gap in r²SCAN+U on this structure."]}, "run_times": {"this_property": ["HSE06 single point with band energies (40 atoms, 16 k-points, bands at 7 k-points, spin-polarised): 3.3 min on 32 vCPUs (AMD EPYC)."]}}